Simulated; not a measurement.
{"formula": "CuNiRhS4", "space_group": "Imma", "property": "Bader charges", "method": {"name": "r²SCAN, with Bader's analysis of the density", "program": "our DFT code", "known_error": "In our tests on over 100 crystals, our DFT code's and VASP's mean charges of an element differed by 0.01 e in the median, and by about 0.3 e at most, in perchlorates, where our DFT code's match a calculation with all the electrons."}, "notes": ["A Bader charge is not an oxidation state: in a salt it's usually smaller, and in an alloy it also counts how the atoms share the space.", "Our own script averages the atoms' charges, and gives any maximum of the density on a bond between two like atoms of a non-metal or metalloid to those atoms.", "Electrons between the atoms, as in an electride, count as an atom's unless the density has a maximum there."], "values": {"mean_charges_e": {"Cu": 0.61, "Ni": 0.77, "Rh": 0.64, "S": -0.5}, "mean_basin_volumes_Å3": {"Cu": 13.7, "Ni": 9.3, "Rh": 13.5, "S": 19.2}}, "structure": {"cell": {"a": 6.835, "b": 6.874, "c": 9.653}, "sites": [["Cu", "4e", 0, 0.25, 0.6239], ["Ni", "4c", 0.25, 0.25, 0.25], ["Rh", "4a", 0, 0, 0], ["S", "8h", 0, 0.0265, 0.2435], ["S", "8i", 0.2328, 0.25, 0.0142]], "relaxed_in": "r²SCAN", "starting_structure": "a calculated one from the Alexandria database"}, "ground_state": {"method": "r²SCAN", "program": "our DFT code", "energy_above_hull_meV_per_atom": 0, "magnetic_order": "none"}, "run_times": {"this_property": ["Our DFT code, r²SCAN single point with Bader charges (14 atoms, 400 k-points): 17 s on 16 vCPUs (AMD EPYC)."]}}